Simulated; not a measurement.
{"formula": "KLaTe2", "space_group": "R-3m", "property": "point defect", "of": {"defect": "K vacancy"}, "method": {"name": "HSE06 supercell at one k-point, with the atoms held where r²SCAN+rVV10 left them after a search in PBEsol, and corrected for its size", "program": "VASP 6.6.1, with our DFT code for the band gap and the permittivities, and pydefect 0.10.1 for the correction", "known_error": "This sort of defect wasn't checked systematically, but donors' levels deeper than 0.1 eV were 0.3 eV from measured ones on average, and anion vacancies' 0.5 eV; it binds localised holes less deeply than our study in r²SCAN, by up to 2 eV in the widest gaps."}, "notes": ["Charges from +1 to −1 were calculated, in a supercell of 48 atoms whose images lie 12.7 Å apart. There, at one mean-value k-point, away from Γ, VASP relaxed eight defect structures with PBEsol, and then, with r²SCAN+rVV10, the best at each charge that the defect held. A relaxation stops, often at its first step in the second functional, once it is predicted to gain under 4 meV more in the first or 8 meV in the second, and that gain is counted. One that runs out of steps may have up to 50 meV left. The size correction (after Kumagai and Oba) uses a static permittivity of 7.5 to 13.7 by axis.", "Only the nearest neighbours are listed, so longer bonds may be left out.", "The remaining notes are on the crystal's structure and ground state.", "The gap in r²SCAN+rVV10 is typically 20 to 30% too narrow, by our tests.", "With spin–orbit coupling a gap in r²SCAN+rVV10 is usually too narrow, so it needn't be nearer the real one than the gap without."], "caution": "Some of these results are doubtful; see the notes after them.", "values": {"host_band_gap_eV": 2.2, "stable_charges": [1, -1], "further_charges_may_be_stable": true, "transition_levels": [{"charges": "+1/-1", "above_valence_band_eV": 0.2, "below_conduction_band_eV": 2.0}]}, "structure": {"cell": {"a": 4.686, "c": 24.219}, "sites": [["K", "3a", 0, 0, 0], ["La", "3b", 0, 0, 0.5], ["Te", "6c", 0, 0, 0.2402]], "relaxed_in": "r²SCAN+rVV10", "starting_structure": "a measured one from the Crystallography Open Database"}, "ground_state": {"method": "r²SCAN+rVV10", "program": "our DFT code", "energy_above_hull_meV_per_atom": 0, "magnetic_order": "none"}, "notes_on_the_results": {"notes": ["VASP then ran HSE06 on three of the defect's structures and on the perfect cell, with the atoms held. Those are the states that were stable in r²SCAN or might become so, and the hybrid hasn't tested any other charge. The valence-band top is the perfect cell's highest level, moved by r²SCAN's step from its k-point to the true top, and the gap of 2.2 eV is HSE06's by our DFT code. These values leave out spin–orbit coupling, which narrows the ground state's gap by 0.25 eV.", "As the Fermi level rises through the gap, the defect's charge goes from +1 to −1. (+1/−1) lies 0.20 eV above the valence-band top and 2.00 eV below the conduction-band bottom. It takes more than one electron at once (negative U), and there the charge 0 lies 0.12 eV higher by a hydrogen-like estimate.", "Counting from the valence-band top, the study from r²SCAN+rVV10's energies, in the same gap, has (0/−1) at 0.15 eV. That study's energy at a charge of 0 isn't plain r²SCAN's, whose self-interaction tends to spread a carrier. The trapped hole's energy is taken from its orbital, as calculated in the same structure without that carrier.", "At a charge of −1, its 6 nearest Te (at first 3.52 Å away) move about 0.05 Å outwards. At a charge of +1, one Te atom nearby moves 1.1 Å towards the site, and then has 1 Te at 2.80 Å and 2 La at 3.27 to 3.41 Å, while one other Te atom moves 1.1 Å towards the site.", "Much of the conduction-band bottom lies on La, whose 4f levels r²SCAN+rVV10 misplaces, so the defect's levels are less sure than usual.", "No starting structure put a second hole into the first one's distortion, so a state with two may lie lower than any here, which would deepen its level or add one.", "The study in r²SCAN has these doubts, which the hybrid hasn't tested. With the Fermi level at the valence-band top, La on K's site and a distant vacancy of La together cost 1.4 eV less, so there this vacancy may turn into such a pair.", "A charge of 0 came out stable in r²SCAN, and here its energy is only an estimate, so the level that skips it may be false."]}, "run_times": {"this_property": ["Our DFT code, r²SCAN single point, 2 runs (4 atoms): 5 s (64 k-points) and 7 s (256 k-points) on 4 vCPUs (AMD EPYC).", "Our DFT code, r²SCAN single point with band energies, 2 runs (4 atoms, 64 k-points): 5 s (bands at 13 k-points) and 7 s (bands at 48 k-points) on 4 vCPUs (AMD EPYC).", "Our DFT code, HSE06 single point with band energies (4 atoms, 64 k-points, bands at 1 k-point): 24 s on 16 vCPUs (AMD EPYC).", "Our DFT code, r²SCAN single point with band energies (4 atoms, 108 k-points, bands at 4 k-points): 6 s on 4 vCPUs (AMD EPYC).", "Our DFT code, r²SCAN DFPT Γ-point phonons, permittivity and Born charges with their ground state (4 atoms, 108 k-points, further k-points of its own for the field's response): 29 s on 4 vCPUs (AMD EPYC).", "pydefect, finite-size charge corrections, 12 runs: 2 to 4 s each on 4 vCPUs, summing to 30 s.", "Its runs, timed or not, include those on the perfect crystal, and the semilocal search for the defect's structures."]}}